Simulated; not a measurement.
{"formula": "ScFeCoP2", "space_group": "I-4m2", "property": "orbital make-up of the electronic states", "method": {"name": "r²SCAN, with Löwdin's projections of the states", "program": "our DFT code", "known_error": "In our tests on 61 crystals, our DFT code and VASP agreed within 0.05 eV on a centre and 1 point on a share nine times in ten, but another choice of orbitals often changes a share by 10 to 60% of itself, and typically moves a centre by 0.1 eV, or by 0.3 for an early metal's d and 0.7 for a metal's p."}, "notes": ["Our DFT code projects the states on free atoms' orbitals, made orthogonal by Löwdin's method, and our own script averages over energy, so counts and shares are approximate.", "A shell's centre is the mean energy of the middle 80% of its filled states, over all its element's atoms, and its marks are the means around their 10% and 90% points. Its count includes its share of the bonds, so a formally empty shell has one too.", "Energies are from the Fermi level, and states are counted down to −12 eV, or −17 for Sc 3d and P 3p. A shell may have gaps between its marks, so its centre is a mean and needn't be a level. Weight in a distant band can pull a mark far out, and the centre too.", "Densities of states are of both spins, and are converged to about 5%, except beside narrow peaks and in dips. Those at the Fermi level are averaged over about 0.1 eV, so beside a steep edge they take in its tail.", "The rest of the states lies in shells that aren't named, such as most elements' outer s, or in no orbital, as between the atoms. Most metals' empty p shells aren't projected on, so their neighbours' counts and shares take in part of that weight.", "The d shell of Sc is wide enough to take in part of the neighbours' states, so its weight in the filled states and at the Fermi level can be too high.", "The remaining notes are on the crystal's structure and ground state.", "r²SCAN puts the magnetic metals Cr, Fe and Co too low in energy beside many of their compounds, so one that has been made can seem unstable, most of all where that element is among its competing phases."], "values": {"filled_shells": {"Sc 3d": {"electrons_per_atom": 2.0, "centre_eV": -2.99, "lower_mark_eV": -8.7, "upper_mark_eV": -0.4}, "Fe 3d": {"electrons_per_atom": 7.1, "centre_eV": -2.28, "lower_mark_eV": -5.2, "upper_mark_eV": -0.8}, "Co 3d": {"electrons_per_atom": 8.0, "centre_eV": -2.62, "lower_mark_eV": -5.2, "upper_mark_eV": -1.1}, "P 3p": {"electrons_per_atom": 3.7, "centre_eV": -5.73, "lower_mark_eV": -8.4, "upper_mark_eV": -3.2}}, "states_at_the_fermi_level_per_eV_per_atom": 0.45, "mean_states_per_eV_per_atom_in_ranges_from_the_fermi_level": {"−1.5 to 0 eV": 0.74, "−0.3 to 0 eV": 0.41, "0 to 0.3 eV": 0.49, "0 to 1.5 eV": 0.54}, "shares_at_the_fermi_level_percent": {"Fe 3d": 36, "Sc 3d": 24, "Co 3d": 21, "P 3p": 11, "the rest": 8}, "states_at_the_fermi_level_per_eV_per_atom_of_its_element": {"Sc 3d": 0.54, "Fe 3d": 0.81, "Co 3d": 0.47, "P 3p": 0.12}}, "structure": {"cell": {"a": 3.679, "c": 9.228}, "sites": [["Sc", "2a", 0, 0, 0], ["Fe", "2c", 0, 0.5, 0.25], ["Co", "2d", 0, 0.5, 0.75], ["P", "4e", 0, 0, 0.3776]], "relaxed_in": "r²SCAN", "starting_structure": "a calculated one from the Alexandria database"}, "ground_state": {"method": "r²SCAN", "program": "our DFT code", "energy_above_hull_meV_per_atom": 37, "magnetic_order": "none"}, "notes_on_the_results": {"notes": ["Within 1.5 eV of the Fermi level the density of states, per eV and atom and averaged over about 0.1 eV, is highest (1.65) at −1.25 eV. It stays above half of that from −1.73 to −0.98 eV, which reaches beyond those 1.5 eV. Within 1.5 eV of the Fermi level it is lowest (0.30) at +1.40 eV."]}, "run_times": {"this_property": ["Our DFT code, r²SCAN single point with density of states (5 atoms, 10×10×10 k-mesh, 19×19×19 k-mesh for the density of states): 44 s on 4 vCPUs (AMD EPYC)."]}}